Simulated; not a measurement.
{"formula": "SbClF8", "space_group": "P-1", "property": "spin–orbit splittings at the band edges", "method": {"name": "r²SCAN with spin–orbit coupling", "program": "dft", "known_error": "In our tests on 11 semiconductors with no atom heavier than tellurium, r²SCAN's split-off energies were typically 5% under the measured ones (in Carrier and Wei, arXiv:cond-mat/0403409), while its gaps are usually too narrow, and its spin splittings have had only one test against measurement (Sakano et al., arXiv:1205.3005)."}, "notes": ["The bands, and so the gap, were made self-consistent with spin–orbit coupling, with no atom moved.", "The crystal has an inversion, which with time reversal keeps every level twofold, so no band's spins are split.", "Coordinates of k are in the reciprocal axes of the conventional cell.", "The remaining notes are on the crystal's structure and ground state.", "In a crystal of molecules, the gap in r²SCAN+rVV10 was typically 35 to 45% narrower than by G₀W₀ in our tests."], "values": {"r²SCAN_gap_without_the_coupling_eV": 3.86, "r²SCAN_gap_with_the_coupling_eV": 3.86, "valence_top_at": "near k = (0.21, 0.17, 0.33)", "conduction_bottom_at": "Γ", "valence_spin_splitting_meV": 0, "valence_spin_splitting_coefficient_α_eV_Å": 0, "conduction_spin_splitting_meV": 0, "conduction_spin_splitting_coefficient_α_eV_Å": 0}, "structure": {"cell": {"a": 4.982, "b": 5.501, "c": 10.274, "alpha": 91.58, "beta": 95.82, "gamma": 92.94}, "sites": [["Sb", "1a", 0, 0, 0], ["Sb", "1b", 0, 0, 0.5], ["Cl", "2i", 0.427, 0.3983, 0.2526], ["F", "2i", 0.1122, 0.7263, 0.4114], ["F", "2i", 0.1238, 0.2108, 0.3679], ["F", "2i", 0.1808, 0.841, 0.1394], ["F", "2i", 0.178, 0.3092, 0.0632], ["F", "2i", 0.2801, 0.9433, 0.8957], ["F", "2i", 0.3361, 0.0369, 0.6017], ["F", "2i", 0.3722, 0.4646, 0.8346], ["F", "2i", 0.398, 0.5399, 0.612]], "relaxed_in": "r²SCAN+rVV10", "starting_structure": "a calculated one from the Materials Project"}, "ground_state": {"method": "r²SCAN+rVV10", "program": "dft", "energy_above_hull_meV_per_atom": 0, "magnetic_order": "none"}, "notes_on_the_results": {"notes": ["Without the coupling, neither edge is a threefold level that lies clear of the other bands, so no split-off energy is given."]}, "run_times": {"this_property": ["r²SCAN single point (20 atoms, 32 k-points): 11 s on 4 vCPUs (AMD EPYC).", "r²SCAN single point (20 atoms, 144 k-points): 8 s on 16 vCPUs (AMD EPYC).", "r²SCAN single point with band energies, 2 runs (20 atoms, 32 k-points): 8 s (bands at 44 k-points) and 13 s (bands at 154 k-points) on 16 vCPUs (AMD EPYC).", "r²SCAN+SOC single point with band energies (20 atoms, 32 k-points, with a search for the band edges over many further k-points): 18 s on 16 vCPUs (AMD EPYC).", "Together these used 13 vCPU-minutes."]}}